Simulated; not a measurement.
{"formula": "ZrZnSb2", "space_group": "Amm2", "property": "Mössbauer parameters", "of": {"nucleus": "121Sb"}, "method": {"name": "r²SCAN", "program": "dft", "known_error": "In our tests its isomer shifts missed 16 measured ones by 0.5 mm/s on average, and its quadrupole couplings missed 83 measured ones of various elements, three of them Sb's, by 10% in the median."}, "notes": ["The parameters are for atoms at rest. Velocities are for the γ ray of 37.13 keV. The coupling is eQVzz, for the ground level's tabulated quadrupole moment Q of −543 mb (Stone, IAEA, INDC(NDS)-0833, 2021). A site's number counts its element's sites in the structure's order.", "The isomer shift is against InSb, from the density at the nucleus by a straight line that is fitted to the measured shifts of 16 sites. In our tests that line put InSb itself at +0.47 mm/s, and not at zero. How well it ranks similar crystals hasn't been tested.", "Spin–orbit coupling is left out, which can move the gradients at and beside Sb. In our tests it moved some heavy elements' by next to nothing, and Bi's in Bi₂Se₃ by over half.", "Where the asymmetry is near 1, the signs and Vzz's axis say little."], "caution": "Some of these results are doubtful; see the notes after them.", "values": {"sites": {"Sb1": {"isomer_shift_mm_per_s": -0.54, "quadrupole_coupling_mm_per_s": 6.77, "Vzz_1e21_V_per_m2": 15.4, "asymmetry": 0.98}, "Sb2": {"isomer_shift_mm_per_s": 0.35, "quadrupole_coupling_mm_per_s": -5.63, "Vzz_1e21_V_per_m2": 12.8, "asymmetry": 0.67, "Vzz_axis": "along c (towards a neighbouring Zn)"}}, "mean_isomer_shift_mm_per_s": -0.09}, "structure": {"cell": {"a": 4.081, "b": 3.905, "c": 11.291}, "sites": [["Zr", "2a", 0, 0, 0], ["Zn", "2b", 0.5, 0, 0.1856], ["Sb", "2a", 0, 0, 0.7077], ["Sb", "2b", 0.5, 0, 0.4248]], "relaxed_in": "r²SCAN", "starting_structure": "a calculated one from the Alexandria database"}, "ground_state": {"method": "r²SCAN", "program": "dft", "energy_above_hull_meV_per_atom": 65, "magnetic_order": "none"}, "notes_on_the_results": {"notes": ["At Sb1 the asymmetry is so near 1 that the quadrupole coupling and Vzz have no sign.", "By Löwdin's projections, Sb1's valence shell holds 1.76 s and 3.78 p electrons, of which the p orbital along the axis of Vzz holds 1.24 electrons, and the two across it 1.27 each on average; Sb2's valence shell holds 1.65 s and 3.73 p electrons, of which the p orbital along the axis of Vzz holds 1.25 electrons, and the two across it 1.24 each on average. These counts move charge from anions to cations, so they compare only between sites with like neighbours, and to about 0.03 electron. In our tests an imbalance of under 0.2 electron followed the gradient poorly. In a few test crystals an s electron was worth about −19 mm/s of shift, and a p electron +1.", "The remaining notes are on the crystal's structure and ground state.", "The crystal's relaxation began in space group Pm with 4 atoms in the primitive cell, and ended within 0.03 Å of the higher symmetry of space group Amm2."]}, "run_times": {"this_property": ["r²SCAN single point with electric field gradients, 2 runs (4 atoms): 32 s (4,200 k-points) and 69 s (11,020 k-points) on 16 vCPUs (AMD EPYC).", "r²SCAN single point (4 atoms, 2,304 k-points): 23 s on 16 vCPUs (AMD EPYC).", "Together these used 33 vCPU-minutes."]}}